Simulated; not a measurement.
{"formula": "NbW3S8", "space_group": "Pmm2", "property": "relaxed structure and formation energy", "method": {"name": "r²SCAN+rVV10", "program": "our DFT code", "known_error": "On layered crystals in our tests, it missed measured formation enthalpies by 0.08 eV per atom and volumes by 1.9% on average. Its competing phases and elements may have used any of our builds. Put on one zero, their energies agreed within 0.13 meV per atom in nine of ten, but about one magnetic run in fifty ended in another state."}, "notes": ["A learned potential took the relaxation's first steps, and DFT finished it. No distortion of lower symmetry was looked for, except any that an order of spins or orbitals brings, so the crystal may be unstable against one.", "The values with spin–orbit coupling rest on a further run, with no atom moved. All the others leave it out. In our tests on six compounds, our DFT code and VASP differed by 0.01 eV per atom on average in the coupling's effect on the formation energy.", "The hull is built from a list of measured and predicted phases of these elements, in the same method. Most of those were relaxed by a learned potential and then loosely by DFT, which in a few left the potential's cell as it was.", "In our tests the cohesive energies of 22 transition metals missed by 0.4 eV per atom on average, and a compound carries its elements' errors in proportion.", "The states at the Fermi level are averaged over about 0.1 eV.", "A label such as W1 counts that element's sites, in the structure's order.", "The formation energy is relative to bcc Nb, bcc W and orthorhombic S₈.", "Our list of phases has no other structure of this formula, so none was compared.", "The relaxed crystal is itself among the listed phases, one from the Materials Project."], "values": {"formation_energy_eV_per_atom": -0.982, "energy_above_hull_meV_per_atom": 12, "cohesive_energy_eV_per_atom": 5.7, "band_gap_eV": 0.0, "states_at_fermi_level_per_eV_per_atom": 0.21, "unenhanced_sommerfeld_coefficient_mJ_per_K2_per_mol_of_atoms": 0.49, "density_g_per_cm3": 6.78, "volume_Å3_per_atom": 18.39, "magnetic_order": "none", "formation_energy_with_spin_orbit_eV_per_atom": -0.965, "band_gap_with_spin_orbit_eV": 0.0, "states_at_fermi_level_with_spin_orbit_per_eV_per_atom": 0.22, "dimensions_of_bonding": 2, "is_polar": true, "nearest_neighbours_Å": {"W–S": 2.4, "Nb–S": 2.44}, "neighbours": {"Nb": "6 S (4 at 2.44 and 2 at 2.46 Å), 4 W (2 at 3.17 and 2 at 3.26 Å) and 2 Nb at 3.21 Å [NbS₆ trigonal prism]", "W1 and W3": "6 S at 2.42 Å and 6 W at 3.21 to 3.22 Å [WS₆ trigonal prism]", "W2": "6 S (2 at 2.40 and 4 at 2.41 Å), 4 Nb (2 at 3.17 and 2 at 3.26 Å) and 2 W at 3.21 Å [WS₆ trigonal prism]", "S1": "2 W at 2.41 Å and 1 Nb at 2.46 Å", "S2 and S4": "3 W at 2.42 Å", "S3": "1 W at 2.40 Å and 2 Nb at 2.44 Å"}, "lowest_mixture_of_other_formulas": [{"formula": "WS2", "space_group": "P6_3/mmc", "share_of_atoms": 0.75, "formation_energy_eV_per_atom": -0.916, "structure_is_from": "the Materials Project"}, {"formula": "NbS2", "space_group": "P6_3/mmc", "share_of_atoms": 0.25, "formation_energy_eV_per_atom": -1.225, "structure_is_from": "the Materials Project"}], "energy_above_that_mixture_meV_per_atom": 12}, "structure": {"cell": {"a": 3.214, "b": 12.32, "c": 5.574}, "sites": [["Nb", "1a", 0, 0, 0], ["W", "1b", 0, 0.5, 0.3382], ["W", "1c", 0.5, 0, 0.5094], ["W", "1d", 0.5, 0.5, 0.8382], ["S", "2g", 0, 0.1253, 0.3434], ["S", "2g", 0, 0.3746, 0.0049], ["S", "2h", 0.5, 0.1285, 0.8336], ["S", "2h", 0.5, 0.3746, 0.5049]], "relaxed_in": "r²SCAN+rVV10", "before_relaxation": {"source": "a calculated one from the Materials Project", "space_group": "Pmm2", "cell": {"a": 3.232, "b": 12.808, "c": 5.602}, "sites": [["Nb", "1a", 0, 0, 0], ["W", "1b", 0, 0.5, 0.3401], ["W", "1c", 0.5, 0, 0.5114], ["W", "1d", 0.5, 0.5, 0.8401], ["S", "2g", 0, 0.1203, 0.3457], ["S", "2g", 0, 0.3797, 0.0068], ["S", "2h", 0.5, 0.124, 0.8337], ["S", "2h", 0.5, 0.3797, 0.5068]]}}, "notes_on_the_results": {"notes": ["Through its 6 S, Nb shares edges with 2 Nb and 4 W. Through their 6 S, W1 and W3 each share edges with 6 W. Through its 6 S, W2 shares edges with 4 Nb and 2 W.", "The strongest bonds, judged by their lengths, form layers, and the shortest contact between those is S–S at 3.54 Å.", "No lower state came from starting with parallel or opposed spins. The first, coarse run had moments, which died in the relaxation.", "Its Fermi level lies about 0.9 eV below a gap of about 0.5 eV, with 1 hole between them for every 12 atoms."]}, "run_times": {"relaxation_and_ground_state": ["Our DFT code, r²SCAN+rVV10 single point, 3 runs (spin-polarised): from 14 s to 23 s (both of those: 24 atoms, 80 k-points, light settings) on 16 vCPUs, summing to 54 s.", "Our DFT code, r²SCAN+rVV10 single point, 8 runs (light settings): from 8 s (12 atoms, 216 k-points) to 1.7 min (24 atoms, 96 k-points, spin-polarised) on 4 vCPUs, summing to 4.9 min.", "Our DFT code, r²SCAN+rVV10 single point (24 atoms, 108 k-points, spin-polarised, light settings): 4 s on one H100 GPU.", "Our DFT code, r²SCAN+rVV10 relaxation, 3 runs (12 atoms): from 24 s (396 k-points, 4 steps) to 43 s (160 k-points, spin-polarised, 8 steps) on 16 vCPUs (AMD EPYC), summing to 1.8 min.", "Our DFT code, r²SCAN+rVV10 single point with band energies (12 atoms, 216 k-points, bands at 202 k-points): 21 s on 16 vCPUs (AMD EPYC).", "Our DFT code, r²SCAN+rVV10 single point with density of states (12 atoms, 108 k-points, 864-point k-mesh for the density of states): 26 s on 4 vCPUs (Intel Xeon 6975P-C).", "Our DFT code, r²SCAN+rVV10+SOC single point with density of states (12 atoms, 108 k-points, 864-point k-mesh for the density of states): 4 s on one H100 GPU.", "Together these used 70 vCPU-minutes and 8 s of an H100."]}}